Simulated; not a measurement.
{"formula": "GdAuOSe", "space_group": "Cmme", "property": "relaxed structure and formation energy", "method": {"name": "r²SCAN", "program": "dft", "known_error": "On compounds other than oxides and halides in our tests, it missed measured formation enthalpies by 0.06 eV per atom and volumes by 1.6% on average. Its competing phases and elements may have used any of our builds. Put on one zero, their energies agreed within 0.13 meV per atom in nine of ten, but about one magnetic run in fifty ended in another state."}, "notes": ["A learned potential took the relaxation's first steps, and DFT finished it. No distortion of lower symmetry was looked for, except any that an order of spins or orbitals brings, so the crystal may be unstable against one.", "The values with spin–orbit coupling rest on a further run, with no atom moved and the spins started along c. All the others leave it out.", "The hull is built from a list of measured and predicted phases of these elements, in the same method. Most of those were relaxed by a learned potential and then loosely by DFT, which in a few left the potential's cell as it was.", "In our tests the cohesive energies of 22 transition metals missed by 0.4 eV per atom on average, and a compound carries its elements' errors in proportion.", "Our list of phases has no other structure of this formula, so none was compared.", "With spin–orbit coupling a gap in r²SCAN is usually too narrow, so it needn't be nearer the real one than the gap without.", "r²SCAN can choose the wrong magnetic order, or give one to a crystal that really has none."], "structure": {"cell": {"a": 5.643, "b": 5.679, "c": 9.57}, "sites": [["Gd", "4g", 0, 0.25, 0.3824], ["Au", "4e", 0.25, 0.25, 0], ["O", "4b", 0.25, 0, 0.5], ["Se", "4g", 0, 0.25, 0.7818]], "relaxed_in": "r²SCAN", "before_relaxation": {"source": "a calculated one from the Open Quantum Materials Database", "space_group": "Cmme", "cell": {"a": 5.653, "b": 5.671, "c": 9.623}, "sites": [["Gd", "4g", 0, 0.25, 0.384], ["Au", "4e", 0.25, 0.25, 0], ["O", "4b", 0.25, 0, 0.5], ["Se", "4g", 0, 0.25, 0.7802]]}}, "values": {"formation_energy_eV_per_atom": -2.077, "energy_above_hull_meV_per_atom": 41, "cohesive_energy_eV_per_atom": 5.28, "band_gap_eV": 0.92, "gap_is_direct": false, "least_direct_gap_eV": 0.99, "density_g_per_cm3": 9.73, "volume_Å3_per_atom": 19.17, "magnetic_order": "antiferromagnetic", "kind_of_order_is_decided_in_this_method": true, "net_moment_μB_per_formula_unit": 0.0, "formation_energy_with_spin_orbit_eV_per_atom": -2.07, "band_gap_with_spin_orbit_eV": 0.78, "dimensions_of_bonding": 3, "is_polar": false, "nearest_neighbours_Å": {"Gd–O": 2.3, "Au–Se": 2.52}, "neighbours": {"Gd": "4 O at 2.30 Å and 4 Se (2 at 3.23 and 2 at 3.25 Å) [1 more Se at 3.82 Å]", "Au": "2 Se at 2.52 Å (180° apart) and 4 Au (2 at 2.82 and 2 at 2.84 Å)", "O": "4 Gd at 2.30 Å", "Se": "2 Au at 2.52 Å (68° apart) and 4 Gd (2 at 3.23 and 2 at 3.25 Å)"}, "shortest_distances_of_other_pairs_Å": {"Gd–Gd": 3.61, "Gd–Au": 3.92}, "lowest_mixture_of_other_formulas": [{"formula": "Gd2O2Se", "space_group": "P-3m1", "share_of_atoms": 0.625, "formation_energy_eV_per_atom": -3.336, "structure_is_from": "the Materials Project"}, {"formula": "AuSe", "space_group": "C2/m", "share_of_atoms": 0.25, "formation_energy_eV_per_atom": -0.132, "structure_is_from": "the Materials Project"}, {"formula": "Au", "share_of_atoms": 0.125}], "energy_above_that_mixture_meV_per_atom": 41}, "notes_on_the_results": {"notes": ["Through its 4 O and 4 Se, Gd shares faces with 4 Gd, edges with 4 Gd, and corners with 4 Gd. That count leaves out Au.", "The formation energy is relative to ferromagnetic hcp Gd, fcc Au, O₂ molecules and trigonal Se.", "The band gap is indirect, from the zone-boundary point k = (0, 0, 0.5) to a point near k = (0.83, 0, 0). The least direct gap lies at a point near k = (0.85, 0, 0). Here k is in the reciprocal axes of the conventional cell.", "At its size, the gap in r²SCAN is typically 20 to 40% too narrow, by our tests, and can be under half the real one."]}, "run_times": {"relaxation_and_ground_state": ["The learned potential PET-OMat, first guess at the structure, which DFT may not use (8 atoms): 7 s on 4 vCPUs (Intel Xeon).", "r²SCAN single point, 13 runs (spin-polarised): from 19 s (8 atoms, 72 k-points, light settings) to 48 s (8 atoms, 256 k-points) on 4 vCPUs (Intel Xeon), summing to 6.1 min.", "r²SCAN single point, 2 runs (spin-polarised, light settings): 16 s (16 atoms, 54 k-points) and 25 s (32 atoms, 24 k-points) on 16 vCPUs (Intel Xeon).", "r²SCAN relaxation (8 atoms, 144 k-points, spin-polarised, 6 steps): 33 s on 16 vCPUs (Intel Xeon).", "r²SCAN single point with band energies (8 atoms, 256 k-points, bands at 167 k-points, spin-polarised): 31 s on 16 vCPUs (Intel Xeon).", "r²SCAN single point with band energies, 3 runs (8 atoms, spin-polarised): from 24 s (72 k-points, bands at 12 k-points) to 63 s (256 k-points, bands at 37 k-points) on 4 vCPUs (Intel Xeon), summing to 2.4 min.", "r²SCAN+SOC single point with band energies (8 atoms, 72 k-points, bands at 12 k-points): 49 s on 4 vCPUs (Intel Xeon).", "r²SCAN+SOC single point with band energies (8 atoms, 72 k-points, with a search for the band edges over many further k-points): 37 s on 16 vCPUs (Intel Xeon).", "Together these used 76 vCPU-minutes."]}}